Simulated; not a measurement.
{"series": "XPS shifts: perfect cells of amorphous In–Ga oxide (In:Ga = 2:1)", "what_changes": "the cell, or the atom", "about": "These values are gathered from the members' own records, and the series may have further members that aren't given here. A pair of members is compared in the methods that have both. The methods disagree on it if two put it in opposite orders, each by more than any stated margin, and it's otherwise too close to tell if one is within that margin. Signs are counted likewise. A percentage is null where the mean size is within the margin. Agreement between methods doesn't show that they're right.", "quantities": [{"quantity": "the binding energy of O 1s less In 3d's, less the same in crystalline In₂O₃, in eV", "methods_and_checks": ["Plane-wave PAW DFT in VASP 6.6.1, with the potentials In_d, Ga_d_GW, Zn, O and H, at 450 eV, in a periodic amorphous cell of about 72 metal atoms, made self-consistent at the one k-point (¼, ¼, ¼). Each run begins with a rough one in PBEsol, which in a charged cell gives a BRMIX warning, as it starts from neutral atoms. Every run is a single point at a structure that r²SCAN relaxed in our DFT code, in a cell that a learned potential had quenched. r²SCAN and LAK are meta-GGAs, and HSE06 is a screened hybrid. A shift is a core electron's binding energy, as XPS sees it, less its element's mean in the perfect cell. An initial-state shift has no hole, and is that of the depth of r²SCAN's 1s level, for the metals too. A shift with the hole comes from the cost in total energy of taking an electron from one atom's O 1s, In 3d, Ga 2p or Zn 2p shell and out of the cell, while the valence electrons relax, without spin, and the atoms and the other core electrons are held. That cost less the 1s level's depth is set against its mean over eight O, or two atoms of that metal, drawn at random from the perfect cell, and the difference is added to the initial-state shift. So a cell's drawn atoms of one element have the same mean shift in every method, and the methods' agreement on the metals is partly by construction. The crystals were relaxed in r²SCAN in VASP, and then run likewise. In, Ga and Zn count as bonded to O within 2.65, 2.35 and 2.5 Å, and to H within 2.45, 2.2 and 2.25, and H to O within 1.3. An initial-state shift can have the wrong sign beside a defect: in our first 450 or so defects, r²SCAN's hole added 0.4 to 1.0 eV at a hydroxyl, and took 0.3 to 1.0 eV from a metal with trapped electrons, 0.2 ± 0.1 from a hydride's metal and 0.1 ± 0.2 from an O beside a vacancy. Beside a charged defect that was alone, with no free carriers, the shifts would be roughly 0.2 eV higher for each positive charge and lower for each negative one, which can be 100% of them, and that isn't added. The few drawn atoms leave the zero of the shifts with a hole unsure by about 0.04 eV, or 8% of a shift of 0.5 eV. In five defects' cells, a cutoff of 600 eV or four k-points moved r²SCAN's shifts by at most 0.01 eV, or 2% of their mean size. Between gases, such shifts were within about 5% of those of PySCF with all electrons, though each metal had only two or three gases. No larger cell was tried, and no second code has repeated a film. Against hydroxyls' measured O 1s shifts in eight crystalline hydroxides and oxyhydroxides, r²SCAN's were 14% (0.16 eV) off on average, mostly too small, which passes our bar of 25%. LAK's and HSE06's were 12% off. In amorphous InGaZnO₄, ZnGa₂O₄ and ZnAl₂O₄, seven separations of O 1s from a metal's line, less the same in that metal's own oxide, were 92% (0.23 eV) off in r²SCAN, which misses that bar, though the sources themselves scatter by 0.1 to 0.3 eV. The shifts of metal–metal bonds in GaSe and InSe had the right sign and were 33% too small, but are too few for a test. No shift at a vacancy or a hydride was checked."], "members": [{"member": "cell 1", "r²SCAN": 0.06, "LAK": 0.06, "HSE06": 0.07}, {"member": "cell 2", "r²SCAN": -0.02, "LAK": -0.01, "HSE06": -0.03}, {"member": "cell 3", "r²SCAN": -0.13, "LAK": -0.12, "HSE06": -0.13}, {"member": "cell 4", "r²SCAN": -0.06, "LAK": -0.03, "HSE06": -0.05}, {"member": "cell 5", "r²SCAN": -0.01, "LAK": 0.0, "HSE06": -0.02}, {"member": "cell 6", "r²SCAN": -0.05, "LAK": -0.04, "HSE06": -0.06}, {"member": "cell 7", "r²SCAN": -0.02, "LAK": -0.01, "HSE06": -0.02}, {"member": "cell 8", "r²SCAN": 0.07, "LAK": 0.07, "HSE06": 0.03}], "agreement": {"margin": 0.05, "all methods": {"on_each_member's_sign": {"agree": 2, "disagree": 0, "too_close_to_tell": 6}, "on_each_pair's_order": {"agree": 15, "disagree": 0, "too_close_to_tell": 13}}, "LAK against r²SCAN": {"on_each_member's_sign": {"agree": 3, "disagree": 0, "too_close_to_tell": 5}, "on_each_pair's_order": {"agree": 17, "disagree": 0, "too_close_to_tell": 11}, "mean_difference": 0.01, "mean_absolute_difference_as_percent_of_the_mean_size": 19.0, "mean_absolute_difference_in_changes_between_members_as_percent_of_their_mean_size": 12.3}, "HSE06 against r²SCAN": {"on_each_member's_sign": {"agree": 2, "disagree": 0, "too_close_to_tell": 6}, "on_each_pair's_order": {"agree": 15, "disagree": 0, "too_close_to_tell": 13}, "mean_difference": -0.00625, "mean_absolute_difference_as_percent_of_the_mean_size": 21.4, "mean_absolute_difference_in_changes_between_members_as_percent_of_their_mean_size": 23.1}}}, {"quantity": "the binding energy of O 1s less Ga 2p's, less the same in crystalline β-Ga₂O₃, in eV", "methods_and_checks": ["Plane-wave PAW DFT in VASP 6.6.1, with the potentials In_d, Ga_d_GW, Zn, O and H, at 450 eV, in a periodic amorphous cell of about 72 metal atoms, made self-consistent at the one k-point (¼, ¼, ¼). Each run begins with a rough one in PBEsol, which in a charged cell gives a BRMIX warning, as it starts from neutral atoms. Every run is a single point at a structure that r²SCAN relaxed in our DFT code, in a cell that a learned potential had quenched. r²SCAN and LAK are meta-GGAs, and HSE06 is a screened hybrid. A shift is a core electron's binding energy, as XPS sees it, less its element's mean in the perfect cell. An initial-state shift has no hole, and is that of the depth of r²SCAN's 1s level, for the metals too. A shift with the hole comes from the cost in total energy of taking an electron from one atom's O 1s, In 3d, Ga 2p or Zn 2p shell and out of the cell, while the valence electrons relax, without spin, and the atoms and the other core electrons are held. That cost less the 1s level's depth is set against its mean over eight O, or two atoms of that metal, drawn at random from the perfect cell, and the difference is added to the initial-state shift. So a cell's drawn atoms of one element have the same mean shift in every method, and the methods' agreement on the metals is partly by construction. The crystals were relaxed in r²SCAN in VASP, and then run likewise. In, Ga and Zn count as bonded to O within 2.65, 2.35 and 2.5 Å, and to H within 2.45, 2.2 and 2.25, and H to O within 1.3. An initial-state shift can have the wrong sign beside a defect: in our first 450 or so defects, r²SCAN's hole added 0.4 to 1.0 eV at a hydroxyl, and took 0.3 to 1.0 eV from a metal with trapped electrons, 0.2 ± 0.1 from a hydride's metal and 0.1 ± 0.2 from an O beside a vacancy. Beside a charged defect that was alone, with no free carriers, the shifts would be roughly 0.2 eV higher for each positive charge and lower for each negative one, which can be 100% of them, and that isn't added. The few drawn atoms leave the zero of the shifts with a hole unsure by about 0.04 eV, or 8% of a shift of 0.5 eV. In five defects' cells, a cutoff of 600 eV or four k-points moved r²SCAN's shifts by at most 0.01 eV, or 2% of their mean size. Between gases, such shifts were within about 5% of those of PySCF with all electrons, though each metal had only two or three gases. No larger cell was tried, and no second code has repeated a film. Against hydroxyls' measured O 1s shifts in eight crystalline hydroxides and oxyhydroxides, r²SCAN's were 14% (0.16 eV) off on average, mostly too small, which passes our bar of 25%. LAK's and HSE06's were 12% off. In amorphous InGaZnO₄, ZnGa₂O₄ and ZnAl₂O₄, seven separations of O 1s from a metal's line, less the same in that metal's own oxide, were 92% (0.23 eV) off in r²SCAN, which misses that bar, though the sources themselves scatter by 0.1 to 0.3 eV. The shifts of metal–metal bonds in GaSe and InSe had the right sign and were 33% too small, but are too few for a test. No shift at a vacancy or a hydride was checked."], "members": [{"member": "cell 1", "r²SCAN": -0.36, "LAK": -0.34, "HSE06": -0.34}, {"member": "cell 2", "r²SCAN": -0.4, "LAK": -0.38, "HSE06": -0.39}, {"member": "cell 3", "r²SCAN": -0.5, "LAK": -0.52, "HSE06": -0.48}, {"member": "cell 4", "r²SCAN": -0.41, "LAK": -0.45, "HSE06": -0.42}, {"member": "cell 5", "r²SCAN": -0.43, "LAK": -0.41, "HSE06": -0.44}, {"member": "cell 6", "r²SCAN": -0.43, "LAK": -0.4, "HSE06": -0.43}, {"member": "cell 7", "r²SCAN": -0.51, "LAK": -0.49, "HSE06": -0.49}, {"member": "cell 8", "r²SCAN": -0.4, "LAK": -0.39, "HSE06": -0.39}], "agreement": {"margin": 0.05, "all methods": {"on_each_member's_sign": {"agree": 8, "disagree": 0}, "on_each_pair's_order": {"agree": 10, "disagree": 0, "too_close_to_tell": 18}}, "LAK against r²SCAN": {"on_each_member's_sign": {"agree": 8, "disagree": 0}, "on_each_pair's_order": {"agree": 13, "disagree": 0, "too_close_to_tell": 15}, "mean_difference": 0.0075, "mean_absolute_difference_as_percent_of_the_mean_size": 5.2, "mean_absolute_difference_in_changes_between_members_as_percent_of_their_mean_size": 43.4}, "HSE06 against r²SCAN": {"on_each_member's_sign": {"agree": 8, "disagree": 0}, "on_each_pair's_order": {"agree": 11, "disagree": 0, "too_close_to_tell": 17}, "mean_difference": 0.0075, "mean_absolute_difference_as_percent_of_the_mean_size": 2.9, "mean_absolute_difference_in_changes_between_members_as_percent_of_their_mean_size": 25.3}}}, {"quantity": "the Ga 2p shift of an atom drawn at random, with the hole, in eV", "methods_and_checks": ["Plane-wave PAW DFT in VASP 6.6.1, with the potentials In_d, Ga_d_GW, Zn, O and H, at 450 eV, in a periodic amorphous cell of about 72 metal atoms, made self-consistent at the one k-point (¼, ¼, ¼). Each run begins with a rough one in PBEsol, which in a charged cell gives a BRMIX warning, as it starts from neutral atoms. Every run is a single point at a structure that r²SCAN relaxed in our DFT code, in a cell that a learned potential had quenched. r²SCAN and LAK are meta-GGAs, and HSE06 is a screened hybrid. A shift is a core electron's binding energy, as XPS sees it, less its element's mean in the perfect cell. An initial-state shift has no hole, and is that of the depth of r²SCAN's 1s level, for the metals too. A shift with the hole comes from the cost in total energy of taking an electron from one atom's O 1s, In 3d, Ga 2p or Zn 2p shell and out of the cell, while the valence electrons relax, without spin, and the atoms and the other core electrons are held. That cost less the 1s level's depth is set against its mean over eight O, or two atoms of that metal, drawn at random from the perfect cell, and the difference is added to the initial-state shift. So a cell's drawn atoms of one element have the same mean shift in every method, and the methods' agreement on the metals is partly by construction. The crystals were relaxed in r²SCAN in VASP, and then run likewise. In, Ga and Zn count as bonded to O within 2.65, 2.35 and 2.5 Å, and to H within 2.45, 2.2 and 2.25, and H to O within 1.3. An initial-state shift can have the wrong sign beside a defect: in our first 450 or so defects, r²SCAN's hole added 0.4 to 1.0 eV at a hydroxyl, and took 0.3 to 1.0 eV from a metal with trapped electrons, 0.2 ± 0.1 from a hydride's metal and 0.1 ± 0.2 from an O beside a vacancy. Beside a charged defect that was alone, with no free carriers, the shifts would be roughly 0.2 eV higher for each positive charge and lower for each negative one, which can be 100% of them, and that isn't added. The few drawn atoms leave the zero of the shifts with a hole unsure by about 0.04 eV, or 8% of a shift of 0.5 eV. In five defects' cells, a cutoff of 600 eV or four k-points moved r²SCAN's shifts by at most 0.01 eV, or 2% of their mean size. Between gases, such shifts were within about 5% of those of PySCF with all electrons, though each metal had only two or three gases. No larger cell was tried, and no second code has repeated a film. Against hydroxyls' measured O 1s shifts in eight crystalline hydroxides and oxyhydroxides, r²SCAN's were 14% (0.16 eV) off on average, mostly too small, which passes our bar of 25%. LAK's and HSE06's were 12% off. In amorphous InGaZnO₄, ZnGa₂O₄ and ZnAl₂O₄, seven separations of O 1s from a metal's line, less the same in that metal's own oxide, were 92% (0.23 eV) off in r²SCAN, which misses that bar, though the sources themselves scatter by 0.1 to 0.3 eV. The shifts of metal–metal bonds in GaSe and InSe had the right sign and were 33% too small, but are too few for a test. No shift at a vacancy or a hydride was checked."], "members": [{"member": "cell 1, Ga 60 (4 O)", "r²SCAN": 0.24, "LAK": 0.23, "HSE06": 0.25}, {"member": "cell 1, Ga 67 (5 O)", "r²SCAN": -0.14, "LAK": -0.13, "HSE06": -0.15}, {"member": "cell 2, Ga 58 (4 O)", "r²SCAN": -0.03, "LAK": -0.04, "HSE06": -0.03}, {"member": "cell 2, Ga 66 (4 O)", "r²SCAN": 0.06, "LAK": 0.06, "HSE06": 0.06}, {"member": "cell 3, Ga 49 (6 O)", "r²SCAN": -0.67, "LAK": -0.67, "HSE06": -0.69}, {"member": "cell 3, Ga 65 (5 O)", "r²SCAN": -0.04, "LAK": -0.04, "HSE06": -0.02}, {"member": "cell 4, Ga 49 (5 O)", "r²SCAN": 0.44, "LAK": 0.42, "HSE06": 0.44}, {"member": "cell 4, Ga 62 (5 O)", "r²SCAN": 0.47, "LAK": 0.48, "HSE06": 0.47}, {"member": "cell 5, Ga 51 (5 O)", "r²SCAN": 0.11, "LAK": 0.12, "HSE06": 0.11}, {"member": "cell 5, Ga 57 (4 O)", "r²SCAN": 0.04, "LAK": 0.03, "HSE06": 0.04}, {"member": "cell 6, Ga 68 (4 O)", "r²SCAN": 0.02, "LAK": 0.01, "HSE06": 0.02}, {"member": "cell 6, Ga 70 (5 O)", "r²SCAN": 0.05, "LAK": 0.06, "HSE06": 0.05}, {"member": "cell 7, Ga 48 (4 O)", "r²SCAN": 0.06, "LAK": 0.06, "HSE06": 0.06}, {"member": "cell 7, Ga 57 (5 O)", "r²SCAN": -0.44, "LAK": -0.44, "HSE06": -0.44}, {"member": "cell 8, Ga 48 (4 O)", "r²SCAN": 0.14, "LAK": 0.12, "HSE06": 0.15}, {"member": "cell 8, Ga 59 (5 O)", "r²SCAN": -0.15, "LAK": -0.14, "HSE06": -0.17}], "agreement": {"margin": 0.05, "all methods": {"on_each_member's_sign": {"agree": 11, "disagree": 0, "too_close_to_tell": 5}, "on_each_pair's_order": {"agree": 102, "disagree": 0, "too_close_to_tell": 18}}, "LAK against r²SCAN": {"on_each_member's_sign": {"agree": 11, "disagree": 0, "too_close_to_tell": 5}, "on_each_pair's_order": {"agree": 102, "disagree": 0, "too_close_to_tell": 18}, "mean_difference": -0.00188, "mean_absolute_difference_as_percent_of_the_mean_size": 4.2, "mean_absolute_difference_in_changes_between_members_as_percent_of_their_mean_size": 3.9}, "HSE06 against r²SCAN": {"on_each_member's_sign": {"agree": 11, "disagree": 0, "too_close_to_tell": 5}, "on_each_pair's_order": {"agree": 102, "disagree": 0, "too_close_to_tell": 18}, "mean_difference": -0.000625, "mean_absolute_difference_as_percent_of_the_mean_size": 2.9, "mean_absolute_difference_in_changes_between_members_as_percent_of_their_mean_size": 3.3}}}, {"quantity": "the In 3d shift of an atom drawn at random, with the hole, in eV", "methods_and_checks": ["Plane-wave PAW DFT in VASP 6.6.1, with the potentials In_d, Ga_d_GW, Zn, O and H, at 450 eV, in a periodic amorphous cell of about 72 metal atoms, made self-consistent at the one k-point (¼, ¼, ¼). Each run begins with a rough one in PBEsol, which in a charged cell gives a BRMIX warning, as it starts from neutral atoms. Every run is a single point at a structure that r²SCAN relaxed in our DFT code, in a cell that a learned potential had quenched. r²SCAN and LAK are meta-GGAs, and HSE06 is a screened hybrid. A shift is a core electron's binding energy, as XPS sees it, less its element's mean in the perfect cell. An initial-state shift has no hole, and is that of the depth of r²SCAN's 1s level, for the metals too. A shift with the hole comes from the cost in total energy of taking an electron from one atom's O 1s, In 3d, Ga 2p or Zn 2p shell and out of the cell, while the valence electrons relax, without spin, and the atoms and the other core electrons are held. That cost less the 1s level's depth is set against its mean over eight O, or two atoms of that metal, drawn at random from the perfect cell, and the difference is added to the initial-state shift. So a cell's drawn atoms of one element have the same mean shift in every method, and the methods' agreement on the metals is partly by construction. The crystals were relaxed in r²SCAN in VASP, and then run likewise. In, Ga and Zn count as bonded to O within 2.65, 2.35 and 2.5 Å, and to H within 2.45, 2.2 and 2.25, and H to O within 1.3. An initial-state shift can have the wrong sign beside a defect: in our first 450 or so defects, r²SCAN's hole added 0.4 to 1.0 eV at a hydroxyl, and took 0.3 to 1.0 eV from a metal with trapped electrons, 0.2 ± 0.1 from a hydride's metal and 0.1 ± 0.2 from an O beside a vacancy. Beside a charged defect that was alone, with no free carriers, the shifts would be roughly 0.2 eV higher for each positive charge and lower for each negative one, which can be 100% of them, and that isn't added. The few drawn atoms leave the zero of the shifts with a hole unsure by about 0.04 eV, or 8% of a shift of 0.5 eV. In five defects' cells, a cutoff of 600 eV or four k-points moved r²SCAN's shifts by at most 0.01 eV, or 2% of their mean size. Between gases, such shifts were within about 5% of those of PySCF with all electrons, though each metal had only two or three gases. No larger cell was tried, and no second code has repeated a film. Against hydroxyls' measured O 1s shifts in eight crystalline hydroxides and oxyhydroxides, r²SCAN's were 14% (0.16 eV) off on average, mostly too small, which passes our bar of 25%. LAK's and HSE06's were 12% off. In amorphous InGaZnO₄, ZnGa₂O₄ and ZnAl₂O₄, seven separations of O 1s from a metal's line, less the same in that metal's own oxide, were 92% (0.23 eV) off in r²SCAN, which misses that bar, though the sources themselves scatter by 0.1 to 0.3 eV. The shifts of metal–metal bonds in GaSe and InSe had the right sign and were 33% too small, but are too few for a test. No shift at a vacancy or a hydride was checked."], "members": [{"member": "cell 1, In 3 (6 O)", "r²SCAN": -0.08, "LAK": -0.06, "HSE06": -0.09}, {"member": "cell 1, In 42 (6 O)", "r²SCAN": -0.05, "LAK": -0.07, "HSE06": -0.05}, {"member": "cell 2, In 11 (5 O)", "r²SCAN": -0.02, "LAK": -0.02, "HSE06": -0.01}, {"member": "cell 2, In 22 (6 O)", "r²SCAN": -0.1, "LAK": -0.09, "HSE06": -0.1}, {"member": "cell 3, In 20 (6 O)", "r²SCAN": -0.36, "LAK": -0.36, "HSE06": -0.36}, {"member": "cell 3, In 44 (6 O)", "r²SCAN": -0.25, "LAK": -0.24, "HSE06": -0.24}, {"member": "cell 4, In 20 (6 O)", "r²SCAN": -0.25, "LAK": -0.24, "HSE06": -0.26}, {"member": "cell 4, In 42 (5 O)", "r²SCAN": -0.43, "LAK": -0.44, "HSE06": -0.42}, {"member": "cell 5, In 2 (5 O)", "r²SCAN": 0.21, "LAK": 0.22, "HSE06": 0.23}, {"member": "cell 5, In 44 (6 O)", "r²SCAN": -0.3, "LAK": -0.3, "HSE06": -0.32}, {"member": "cell 6, In 21 (5 O)", "r²SCAN": -0.02, "LAK": -0.03, "HSE06": 0.0}, {"member": "cell 6, In 5 (6 O)", "r²SCAN": -0.28, "LAK": -0.27, "HSE06": -0.29}, {"member": "cell 7, In 11 (5 O)", "r²SCAN": 0.14, "LAK": 0.14, "HSE06": 0.15}, {"member": "cell 7, In 25 (6 O)", "r²SCAN": -0.28, "LAK": -0.28, "HSE06": -0.29}, {"member": "cell 8, In 19 (5 O)", "r²SCAN": 0.35, "LAK": 0.35, "HSE06": 0.35}, {"member": "cell 8, In 45 (5 O)", "r²SCAN": 0.59, "LAK": 0.59, "HSE06": 0.59}], "agreement": {"margin": 0.05, "all methods": {"on_each_member's_sign": {"agree": 13, "disagree": 0, "too_close_to_tell": 3}, "on_each_pair's_order": {"agree": 101, "disagree": 0, "too_close_to_tell": 19}}, "LAK against r²SCAN": {"on_each_member's_sign": {"agree": 13, "disagree": 0, "too_close_to_tell": 3}, "on_each_pair's_order": {"agree": 102, "disagree": 0, "too_close_to_tell": 18}, "mean_difference": 0.00188, "mean_absolute_difference_as_percent_of_the_mean_size": 3.0, "mean_absolute_difference_in_changes_between_members_as_percent_of_their_mean_size": 3.4}, "HSE06 against r²SCAN": {"on_each_member's_sign": {"agree": 13, "disagree": 0, "too_close_to_tell": 3}, "on_each_pair's_order": {"agree": 103, "disagree": 0, "too_close_to_tell": 17}, "mean_difference": 0.00125, "mean_absolute_difference_as_percent_of_the_mean_size": 3.8, "mean_absolute_difference_in_changes_between_members_as_percent_of_their_mean_size": 4.2}}}, {"quantity": "the O 1s shift of an atom drawn at random, with the hole, in eV", "methods_and_checks": ["Plane-wave PAW DFT in VASP 6.6.1, with the potentials In_d, Ga_d_GW, Zn, O and H, at 450 eV, in a periodic amorphous cell of about 72 metal atoms, made self-consistent at the one k-point (¼, ¼, ¼). Each run begins with a rough one in PBEsol, which in a charged cell gives a BRMIX warning, as it starts from neutral atoms. Every run is a single point at a structure that r²SCAN relaxed in our DFT code, in a cell that a learned potential had quenched. r²SCAN and LAK are meta-GGAs, and HSE06 is a screened hybrid. A shift is a core electron's binding energy, as XPS sees it, less its element's mean in the perfect cell. An initial-state shift has no hole, and is that of the depth of r²SCAN's 1s level, for the metals too. A shift with the hole comes from the cost in total energy of taking an electron from one atom's O 1s, In 3d, Ga 2p or Zn 2p shell and out of the cell, while the valence electrons relax, without spin, and the atoms and the other core electrons are held. That cost less the 1s level's depth is set against its mean over eight O, or two atoms of that metal, drawn at random from the perfect cell, and the difference is added to the initial-state shift. So a cell's drawn atoms of one element have the same mean shift in every method, and the methods' agreement on the metals is partly by construction. The crystals were relaxed in r²SCAN in VASP, and then run likewise. In, Ga and Zn count as bonded to O within 2.65, 2.35 and 2.5 Å, and to H within 2.45, 2.2 and 2.25, and H to O within 1.3. An initial-state shift can have the wrong sign beside a defect: in our first 450 or so defects, r²SCAN's hole added 0.4 to 1.0 eV at a hydroxyl, and took 0.3 to 1.0 eV from a metal with trapped electrons, 0.2 ± 0.1 from a hydride's metal and 0.1 ± 0.2 from an O beside a vacancy. Beside a charged defect that was alone, with no free carriers, the shifts would be roughly 0.2 eV higher for each positive charge and lower for each negative one, which can be 100% of them, and that isn't added. The few drawn atoms leave the zero of the shifts with a hole unsure by about 0.04 eV, or 8% of a shift of 0.5 eV. In five defects' cells, a cutoff of 600 eV or four k-points moved r²SCAN's shifts by at most 0.01 eV, or 2% of their mean size. Between gases, such shifts were within about 5% of those of PySCF with all electrons, though each metal had only two or three gases. No larger cell was tried, and no second code has repeated a film. Against hydroxyls' measured O 1s shifts in eight crystalline hydroxides and oxyhydroxides, r²SCAN's were 14% (0.16 eV) off on average, mostly too small, which passes our bar of 25%. LAK's and HSE06's were 12% off. In amorphous InGaZnO₄, ZnGa₂O₄ and ZnAl₂O₄, seven separations of O 1s from a metal's line, less the same in that metal's own oxide, were 92% (0.23 eV) off in r²SCAN, which misses that bar, though the sources themselves scatter by 0.1 to 0.3 eV. The shifts of metal–metal bonds in GaSe and InSe had the right sign and were 33% too small, but are too few for a test. No shift at a vacancy or a hydride was checked."], "members": [{"member": "cell 1, O 112 (In2Ga)", "r²SCAN": -0.3, "LAK": -0.29, "HSE06": -0.32}, {"member": "cell 1, O 141 (In4)", "r²SCAN": -0.22, "LAK": -0.24, "HSE06": -0.23}, {"member": "cell 1, O 151 (Ga3)", "r²SCAN": 0.88, "LAK": 0.91, "HSE06": 0.88}, {"member": "cell 1, O 157 (In2Ga2)", "r²SCAN": 1.03, "LAK": 1.06, "HSE06": 1.05}, {"member": "cell 1, O 172 (In2Ga2)", "r²SCAN": 0.2, "LAK": 0.17, "HSE06": 0.21}, {"member": "cell 1, O 87 (In4)", "r²SCAN": -0.16, "LAK": -0.16, "HSE06": -0.16}, {"member": "cell 1, O 89 (In2Ga2)", "r²SCAN": 0.95, "LAK": 0.96, "HSE06": 0.96}, {"member": "cell 1, O 99 (In2Ga)", "r²SCAN": -0.04, "LAK": -0.06, "HSE06": -0.05}, {"member": "cell 2, O 105 (InGa2)", "r²SCAN": 0.61, "LAK": 0.63, "HSE06": 0.61}, {"member": "cell 2, O 115 (In4)", "r²SCAN": -0.68, "LAK": -0.72, "HSE06": -0.69}, {"member": "cell 2, O 117 (In3Ga)", "r²SCAN": -0.47, "LAK": -0.49, "HSE06": -0.49}, {"member": "cell 2, O 147 (In2Ga2)", "r²SCAN": 0.3, "LAK": 0.29, "HSE06": 0.31}, {"member": "cell 2, O 154 (In2Ga2)", "r²SCAN": 0.42, "LAK": 0.44, "HSE06": 0.43}, {"member": "cell 2, O 161 (In2Ga2)", "r²SCAN": 0.74, "LAK": 0.75, "HSE06": 0.77}, {"member": "cell 2, O 73 (In3Ga)", "r²SCAN": 0.46, "LAK": 0.48, "HSE06": 0.46}, {"member": "cell 2, O 85 (In2Ga)", "r²SCAN": -0.58, "LAK": -0.6, "HSE06": -0.6}, {"member": "cell 3, O 120 (In4)", "r²SCAN": 0.28, "LAK": 0.27, "HSE06": 0.31}, {"member": "cell 3, O 128 (In2Ga)", "r²SCAN": -0.12, "LAK": -0.09, "HSE06": -0.14}, {"member": "cell 3, O 160 (In3)", "r²SCAN": -0.47, "LAK": -0.45, "HSE06": -0.49}, {"member": "cell 3, O 168 (In3Ga)", "r²SCAN": -0.36, "LAK": -0.38, "HSE06": -0.37}, {"member": "cell 3, O 177 (In3)", "r²SCAN": -0.69, "LAK": -0.7, "HSE06": -0.71}, {"member": "cell 3, O 74 (In3Ga)", "r²SCAN": 0.29, "LAK": 0.3, "HSE06": 0.31}, {"member": "cell 3, O 76 (In3Ga)", "r²SCAN": 0.1, "LAK": 0.1, "HSE06": 0.11}, {"member": "cell 3, O 98 (In4)", "r²SCAN": -0.08, "LAK": -0.09, "HSE06": -0.06}, {"member": "cell 4, O 116 (In2Ga)", "r²SCAN": -0.37, "LAK": -0.37, "HSE06": -0.39}, {"member": "cell 4, O 131 (In3Ga)", "r²SCAN": -0.07, "LAK": -0.07, "HSE06": -0.08}, {"member": "cell 4, O 132 (In4)", "r²SCAN": -0.09, "LAK": -0.12, "HSE06": -0.07}, {"member": "cell 4, O 136 (In3Ga)", "r²SCAN": 0.11, "LAK": 0.1, "HSE06": 0.1}, {"member": "cell 4, O 137 (In3)", "r²SCAN": -0.54, "LAK": -0.53, "HSE06": -0.53}, {"member": "cell 4, O 142 (In4)", "r²SCAN": 0.41, "LAK": 0.45, "HSE06": 0.43}, {"member": "cell 4, O 84 (In3Ga)", "r²SCAN": -0.13, "LAK": -0.13, "HSE06": -0.13}, {"member": "cell 4, O 86 (In2Ga2)", "r²SCAN": 0.35, "LAK": 0.35, "HSE06": 0.35}, {"member": "cell 5, O 119 (InGa2)", "r²SCAN": -0.28, "LAK": -0.27, "HSE06": -0.31}, {"member": "cell 5, O 131 (In3Ga)", "r²SCAN": 0.1, "LAK": 0.09, "HSE06": 0.11}, {"member": "cell 5, O 134 (In4)", "r²SCAN": -0.01, "LAK": -0.02, "HSE06": 0.02}, {"member": "cell 5, O 142 (In3Ga)", "r²SCAN": 0.19, "LAK": 0.2, "HSE06": 0.2}, {"member": "cell 5, O 146 (InGa2)", "r²SCAN": 0.14, "LAK": 0.15, "HSE06": 0.14}, {"member": "cell 5, O 154 (In2Ga)", "r²SCAN": -0.48, "LAK": -0.49, "HSE06": -0.5}, {"member": "cell 5, O 74 (In3Ga)", "r²SCAN": 0.48, "LAK": 0.49, "HSE06": 0.49}, {"member": "cell 5, O 79 (In3Ga)", "r²SCAN": -0.28, "LAK": -0.28, "HSE06": -0.28}, {"member": "cell 6, O 104 (InGa2)", "r²SCAN": -0.03, "LAK": -0.01, "HSE06": -0.04}, {"member": "cell 6, O 129 (In4)", "r²SCAN": -0.53, "LAK": -0.56, "HSE06": -0.53}, {"member": "cell 6, O 130 (In3)", "r²SCAN": -0.44, "LAK": -0.45, "HSE06": -0.43}, {"member": "cell 6, O 159 (In3)", "r²SCAN": -0.23, "LAK": -0.21, "HSE06": -0.24}, {"member": "cell 6, O 172 (In2Ga)", "r²SCAN": -0.06, "LAK": -0.05, "HSE06": -0.06}, {"member": "cell 6, O 77 (In2Ga)", "r²SCAN": 0.21, "LAK": 0.24, "HSE06": 0.21}, {"member": "cell 6, O 86 (In3Ga)", "r²SCAN": 0.17, "LAK": 0.16, "HSE06": 0.18}, {"member": "cell 6, O 96 (In3Ga)", "r²SCAN": 0.09, "LAK": 0.08, "HSE06": 0.09}, {"member": "cell 7, O 102 (In3Ga)", "r²SCAN": 0.19, "LAK": 0.17, "HSE06": 0.19}, {"member": "cell 7, O 104 (In4)", "r²SCAN": -0.07, "LAK": -0.07, "HSE06": -0.06}, {"member": "cell 7, O 121 (In2Ga2)", "r²SCAN": 0.76, "LAK": 0.79, "HSE06": 0.77}, {"member": "cell 7, O 132 (In4)", "r²SCAN": 0.25, "LAK": 0.24, "HSE06": 0.26}, {"member": "cell 7, O 144 (In3Ga)", "r²SCAN": 0.54, "LAK": 0.57, "HSE06": 0.56}, {"member": "cell 7, O 153 (In3)", "r²SCAN": -0.55, "LAK": -0.56, "HSE06": -0.57}, {"member": "cell 7, O 178 (In3)", "r²SCAN": -0.54, "LAK": -0.54, "HSE06": -0.56}, {"member": "cell 7, O 79 (In2Ga2)", "r²SCAN": -0.17, "LAK": -0.19, "HSE06": -0.19}, {"member": "cell 8, O 114 (In2Ga2)", "r²SCAN": 0.4, "LAK": 0.38, "HSE06": 0.4}, {"member": "cell 8, O 155 (In2Ga)", "r²SCAN": 0.06, "LAK": 0.06, "HSE06": 0.06}, {"member": "cell 8, O 159 (In4)", "r²SCAN": -0.13, "LAK": -0.13, "HSE06": -0.12}, {"member": "cell 8, O 171 (In3Ga)", "r²SCAN": 0.02, "LAK": 0.03, "HSE06": 0.01}, {"member": "cell 8, O 177 (InGa2)", "r²SCAN": 0.25, "LAK": 0.27, "HSE06": 0.24}, {"member": "cell 8, O 76 (In2Ga)", "r²SCAN": -0.12, "LAK": -0.12, "HSE06": -0.13}, {"member": "cell 8, O 89 (In3Ga)", "r²SCAN": -0.18, "LAK": -0.2, "HSE06": -0.17}, {"member": "cell 8, O 92 (InGa2)", "r²SCAN": 0.4, "LAK": 0.4, "HSE06": 0.4}], "agreement": {"margin": 0.05, "all methods": {"on_each_member's_sign": {"agree": 59, "disagree": 0, "too_close_to_tell": 5}, "on_each_pair's_order": {"agree": 1839, "disagree": 0, "too_close_to_tell": 177}}, "LAK against r²SCAN": {"on_each_member's_sign": {"agree": 59, "disagree": 0, "too_close_to_tell": 5}, "on_each_pair's_order": {"agree": 1854, "disagree": 0, "too_close_to_tell": 162}, "mean_difference": 0.000469, "mean_absolute_difference_as_percent_of_the_mean_size": 4.4, "mean_absolute_difference_in_changes_between_members_as_percent_of_their_mean_size": 4.4}, "HSE06 against r²SCAN": {"on_each_member's_sign": {"agree": 60, "disagree": 0, "too_close_to_tell": 4}, "on_each_pair's_order": {"agree": 1857, "disagree": 0, "too_close_to_tell": 159}, "mean_difference": 0.000156, "mean_absolute_difference_as_percent_of_the_mean_size": 3.5, "mean_absolute_difference_in_changes_between_members_as_percent_of_their_mean_size": 3.5}}}]}